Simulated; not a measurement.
{"step": "Rh(Cp)* → Rh* + (Cp)*", "abbreviations": {"Cp": "cyclopentadienyl, C5H5"}, "face": "Rh(100)", "about": "Part of a network of reactions for the thermal atomic layer deposition of Rh on itself. The slab was cut from the crystal at rev-vdW-DF2's lattice (a = 3.811 Å), and is 7.6 Å thick, with its lowest 60% of atoms held. In rev-vdW-DF2 its surface energy is 14% above that of the lowest face that was tried, (111). In rev-vdW-DF2's tests of this slab with Cl, CO and an adatom, a finer k-mesh than the energies' moved an energy of adsorption by up to 0.01 eV (0.6%), a wider cell (where the site was the same) by 0.007 eV (0.4%), and more held layers by 0.02 eV (1.1%), where the percentages are of those energies' mean size.", "method": "Plane-wave PAW DFT in our DFT code. rev-vdW-DF2 made the structures and vibrations, from starts that learned potentials proposed, and r²SCAN+rVV10, optB88-vdW and RPBE are single points on those structures. optB88-vdW is close kin to rev-vdW-DF2, so their agreement shows little, and RPBE has no dispersion, so it binds large fragments too weakly. A star marks what is adsorbed. Each fragment is alone in its cell on a clean face, where a film that grows is crowded and rough. Energies are electronic, with no zero-point energy unless they say so. The slab is Rh80, with its lowest 48 atoms held, in a cell of 1.16 nm² by 25 Å, with a dipole correction. Its k-mesh is 2×2 shifted for structures and 3×3 for energies, which are extrapolated from a Gaussian smearing of 0.2 eV. Each energy had a search for lower electronic states. rev-vdW-DF2's also tested for a magnet, and the other methods have spin only where it found one. Wavenumbers are with the slab held still, so by the reduced mass the stretch of a bond to one of its atoms is too low, by up to about half where that atom is much the lighter. Reactants and products are each at their lowest found, and apart, from runs that aren't among those timed here. Atoms count as bonded within 1.22 times the sum of their covalent radii plus 0.1 Å, and hollows of different stacking aren't told apart.", "search": "The learned potential PET-MAD began 32 scans, and refined the lowest, which it also tried at 24 other places. Another learned potential climbed from 32 copies of the lowest tops. DFT tried 3 of the lowest paths, and a lower one may exist. Moves between sites and conformers are taken to be faster than the step. One calculator jumped between all these structures, which is the likely cause of any warning on its trajectory's energy.", "known_errors": ["Against 15 barriers of small molecules on Ru, Rh, Ir and NiAl, derived from measurements (three are those of functionals that match molecular beams, one of them RPBE), the mean absolute error was 0.41 eV (46% of the mean size) in rev-vdW-DF2, 0.50 (55%) in r²SCAN+rVV10, 0.35 (39%) in optB88-vdW and 0.16 (18%) in RPBE. On average rev-vdW-DF2 put the 7 from the gas 0.56 eV (77%) too low, the 5 splittings on the surface 0.29 eV (31%) too low and the 3 recombinations 0.28 eV (22%) too high. In rev-vdW-DF2, 29 differences between them of over 0.2 eV (0.87 on average) were 58% off, and 86% had the right sign. So rev-vdW-DF2 missed our pass mark (0.2 eV and 25%, with differences under 50% off and 85% right in sign). RPBE met it. Trends between faces are barely tested. No measured case had a halogen, a precursor or a large ligand, or was on Mo or a silicide.", "In all 26 whole reactions that were checked against tabulated enthalpies (of metal halides, carbonyls and RuO₄), all four methods put the way from the gaseous precursor to the film too far uphill, by a mean 1.6 to 1.9 eV a molecule (47% to 57% of the mean size). Their spread doesn't show this error, and how it's shared among the steps is unknown.", "A random 162 steps were searched again on PET-MAD alone, about three times as hard and from another seed. In rev-vdW-DF2 its top was over 0.1 eV lower (about 14% of a typical barrier) in 24, and that much higher in 11. Only 10 of the lower ones were converged saddles that lead to the products, and those were at most 0.5 eV lower.", "As a test of the program alone, VASP made r²SCAN+rVV10 single points on the same structures for 1099 steps of smaller fragments without spin. Its barriers differed from our DFT code's by a mean 0.004 eV (0.6% of their mean size), and by at most 0.03."], "outcome": "The top is a saddle that was converged on DFT's forces, with a negative curvature along its mode. DFT relaxations from its two sides gave the structures before and after it. Those could stop at 0.05 eV/Å, so either may be a shelf and no true minimum.", "top_above_the_reactants_eV": {"rev-vdW-DF2": 0.63, "r²SCAN+rVV10": 0.53, "optB88-vdW": 0.69, "RPBE": 1.29, "range": "0.76 eV, 97% of their mean size (0.16 eV without RPBE)"}, "reaction_energy_eV": {"rev-vdW-DF2": -0.43, "r²SCAN+rVV10": -0.52, "optB88-vdW": -0.39, "RPBE": 0.15, "range": "0.67 eV, 180% of their mean size (0.13 eV without RPBE)", "signs": "differ, but only by RPBE's"}, "rates": {"about": "By transition-state theory, at kT/h over the highest in free energy of the top and the two sides, with no tunnelling, diffusion or count of equivalent paths. Where two fragments meet, a constant is per site, and is to be multiplied by both coverages. The adsorbate's atoms vibrate harmonically on a rigid slab, with imaginary modes and those under 50 cm⁻¹ raised to that, which understates the entropy of what is loosely bound.", "°C": [200, 300, 400], "forward": {"rev-vdW-DF2_zero_point_change_to_the_top_eV": -0.1, "rev-vdW-DF2_prefactor_over_the_top_at_300_°C_per_s": "3.4e+11", "log10_rate_constant_per_s": {"rev-vdW-DF2": [5.9, 6.9, 7.6], "r²SCAN+rVV10": [6.9, 7.7, 8.3], "optB88-vdW": [5.3, 6.4, 7.2], "RPBE": [-1.1, 1.1, 2.7], "range": [8.0, 6.6, 5.6], "range_without_RPBE": [1.6, 1.3, 1.1]}}, "backward": {"rev-vdW-DF2_zero_point_change_to_the_top_eV": -0.04, "rev-vdW-DF2_prefactor_over_the_top_at_300_°C_per_s": "1.6e+12", "log10_rate_constant_per_s": {"rev-vdW-DF2": [1.3, 3.2, 4.6], "r²SCAN+rVV10": [1.4, 3.3, 4.6], "optB88-vdW": [1.1, 3.1, 4.4], "RPBE": [0.4, 2.5, 3.9], "range": [1.0, 0.8, 0.7], "range_without_RPBE": [0.3, 0.2, 0.2]}}}, "in_rev-vdW-DF2": {"apart": {"Rh(Cp)*": "Rh to 4 Rh", "Rh*": "Rh to 4 Rh", "(Cp)*": "C to 1 Rh (×5)"}, "along_the_path": {"before": {"eV_against_the_top_on_the_structures_mesh": -0.59, "parting_Rh1–C6_Å": 2.02, "bonded": "Rh to 4 Rh; C to 1 Rh (×4)"}, "top": {"eV_against_the_top_on_the_structures_mesh": 0.0, "parting_Rh1–C6_Å": 3.1, "bonded": "Rh to 4 Rh; C to 1 Rh (×4); C to 2 Rh"}, "after": {"eV_against_the_top_on_the_structures_mesh": -0.98, "parting_Rh1–C6_Å": 4.21, "bonded": "Rh to 4 Rh; C to 1 Rh (×4); C to 2 Rh"}}, "at_the_top": {"bonds_to_the_slab_Å": {"Rh1–Rh(s)": [2.48, 2.5, 2.57, 2.58], "C2–Rh(s)": [2.17], "C4–Rh(s)": [2.18], "C6–Rh(s)": [2.44, 2.47], "C8–Rh(s)": [2.09], "C10–Rh(s)": [2.31]}, "own_bonds_Å": {"C2–C4": 1.45, "C4–C6": 1.49, "C6–C8": 1.46, "C2–C10": 1.48, "C8–C10": 1.45}, "bader_charge_e": -0.27, "bader_charges_e": {"Rh1": -0.05, "C2": -0.1, "C4": -0.09, "C6": -0.12, "C8": -0.09, "C10": -0.13}, "work_function_eV": {"clean": 5.37, "with_it": 4.48}, "d_band_centre_of_the_bonded_atoms_when_clean_eV": -1.69, "largest_move_of_a_slab_atom_Å": 0.18, "wavenumbers_cm-1": "85i 108 119 135 142 174 257 275 396 538 552 657 705 739 753 774 852 861 904 922 969 1003 1015 1198 1236 1262 1314 1320 2922 2974 3057 3071 3079", "structure_Å": "Rh1 0.00 0.00 1.69; C2 -4.91 -0.54 2.05; H3 -5.54 -1.30 2.52; C4 -3.46 -0.57 2.08; H5 -2.89 -1.36 2.58; C6 -2.97 0.83 2.06; H7 -2.06 1.11 2.63; C8 -4.14 1.70 2.12; H9 -4.13 2.72 2.49; C10 -5.32 0.88 1.98; H11 -6.32 1.21 2.31; Rh(s) 1.25 -1.34 0.02; Rh(s) 1.21 1.43 0.04; Rh(s) -1.45 -1.33 0.04; Rh(s) -1.54 1.40 0.17; Rh(s) -4.17 -1.28 0.15; Rh(s) -4.22 1.49 0.04"}}, "run_times": ["a search for a fragment's poses with the learned potential PET-MAD (91 atoms): 634 s on 16 vCPUs (AMD EPYC).", "a search for a step's saddles with the learned potential PET-MAD (91 atoms): 1,727 s on 16 vCPUs (Intel Xeon).", "rev-vdW-DF2 search for a saddle and its ends in our DFT code, with the learned potential PET-MAD choosing the steps, 2 runs (91 atoms): 1,065 to 1,833 s each on 16 vCPUs (AMD EPYC, Intel Xeon).", "rev-vdW-DF2 relaxation of a slab in our DFT code (80 atoms): 67 s on 16 vCPUs (Intel Xeon).", "rev-vdW-DF2 single point on a slab in our DFT code, with a search for lower electronic states, 3 runs (80 to 91 atoms): 36 to 618 s each on 16 vCPUs (AMD EPYC).", "r²SCAN+rVV10 single point on a slab in our DFT code, with a search for lower electronic states, 2 runs (80 to 91 atoms): 157 to 467 s each on 16 vCPUs (AMD EPYC, Intel Xeon).", "optB88-vdW single point on a slab in our DFT code, with a search for lower electronic states, 2 runs (80 to 91 atoms): 129 to 145 s each on 16 vCPUs (AMD EPYC, Intel Xeon).", "RPBE single point on a slab in our DFT code, with a search for lower electronic states, 2 runs (80 to 91 atoms): 102 to 153 s each on 16 vCPUs (Intel Xeon).", "searches for saddles and their ends with a learned potential, and not DFT (91 atoms): 17 s on one shared H100.", "rev-vdW-DF2 force constants of an adsorbate by finite differences in our DFT code, 2 runs (91 atoms): 789 to 933 s each on 16 vCPUs (AMD EPYC, Intel Xeon)."]}